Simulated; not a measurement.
{"title": "Selective deposition: binding and first reactions of SiMe₃Cl [chlorotrimethylsilane] on amorphous Al₂O₃ with 7.2 OH per nm²", "notation": "A star marks what is bound to the surface. Me is methyl.", "series": [{"series": "Selective deposition: SiMe₃Cl [chlorotrimethylsilane] on each surface", "what_changes": "the surface"}, {"series": "Selective deposition: each inhibitor on amorphous Al₂O₃ with 7.2 OH per nm²", "what_changes": "the inhibitor"}], "method": {"slab": "The slab was cut from a glass that the learned potential PET-MAD-S 1.6 quenched from the melt, and that r²SCAN+rVV10 relaxed to zero stress. Its lower part is held, and carries three split water molecules. That potential placed the water, and annealed the slab, and r²SCAN+rVV10 then chose among several forms. For this record DFT relaxed all but the 52 held atoms of the slab's 111 (Al₃₆H₁₄O₆₁), in a periodic cell of 10.36 by 10.70 Å at 90° (1.11 nm²) that is 30 Å high.", "dft": "Plane-wave PAW DFT, with a cutoff of 540 eV (around which the plane waves fade out), the Γ point alone, Gaussian smearing of 0.01 eV and a dipole correction. Each gas is one molecule in a box, at the same cutoff. Structures were converged on r²SCAN+rVV10's own forces, to 0.03 eV/Å unless a doubt says otherwise, by our optimiser, in which a learned potential only chooses the next point. Each energy is then a single point with a search for lower electronic states, magnetic ones included. The values in HSE06-D3(BJ), optB88-vdW, rev-vdW-DF2 and ωB97M-V are such single points on r²SCAN+rVV10's structures, and not those methods' own minima or saddles.", "search_for_poses": "Poses of the whole molecule were proposed by the learned potential PET-MAD-S 1.6.0 and another learned potential, from 240 starts and by brief heating. DFT relaxed 6 of the lowest. The bound state is the lowest that stayed whole, of those and of the reactions' own starts, and a lower one may exist.", "search_for_reactions": "The sorts of reaction were chosen by rule, from the molecule's groups and the face's sites. Each was searched with the potential PET-MAD (PET-MAD-S 1.6, learned from r²SCAN without spin), with D3(BJ) added, from many docked starts at a few sites of each kind and from the lowest poses, by climbing from half-made bonds and by driving them. A second search with a learned potential proposed further paths. DFT followed the likeliest paths of the likeliest sorts, going by their tops and by how firmly their products are held. A product is its own path's, and a lower one may lie at another site. A saddle has a negative curvature in DFT, and was followed down on both sides. No barrier was searched for between the gas, the bound state and a path's own start, unless its outcome or doubts say so. A lower path, or another reaction altogether, may exist.", "warnings": "The optimiser's points go through the program's interface for dynamics, which can warn of a trajectory's energy whenever the search jumps to an unrelated structure. A real change of electronic state at a given structure shows against its single point, and is then listed as a doubt.", "states": "All of these are r²SCAN+rVV10's, unless a key names another method. An atom's number is its place in the cell, and a bonded neighbour is any atom within about 1.3 times the sum of the covalent radii, which at a saddle can be a mere contact. Energies count from the surface before the step, with any arriving gas far away. An imaginary wavenumber is from DFT's curvature along a direction that the optimiser's model gave, so its size is a lower limit. A slab's gap and edges are those of the whole thin slab at its k-points, surface states and underside included, so they aren't the material's own. Where a molecule has no bound empty level, its LUMO is a state of its box. The dipole is the whole cell's, and is positive where its positive end is on top. Lists of vibrations hold the other atoms still, and so can give a smaller imaginary one. Positions are those of the molecule and the atoms that hold it, with the vacuum along +z."}, "known_errors": ["This method's transition states missed our check against measurements: r²SCAN+rVV10 put 18 of 19, mostly of small molecules on silicon and metals, lower against the gas than experiments do, and was off by 0.38 eV on average (76% of their mean size, or 3.7 decades in a rate at 250 °C), and rev-vdW-DF2 by 0.30 eV (59%). A second check judged r²SCAN+rVV10's mean errors by pass marks that we fixed beforehand. Its measurements are mostly of small molecules, and its desorptions mostly of weakly bound ones, near 200 K. The 55 free-energy barriers to desorption from metals were 22% off, mostly too high, which passes, but is no better than guessing one value for all (rev-vdW-DF2 was 30% off, mostly too low, and misses). Without Au and Ag r²SCAN+rVV10's error is 32%, which would miss. The 31 on bare oxides and graphite were 18% off, which passes (rev-vdW-DF2 was 29% off, and misses). The 20 prefactors of desorption were 1.5 decades off, mostly too high, which only just passes, but is no better than guessing one value for all. The 16 free-energy barriers to a first reaction on metals were 26% off, mostly too low, which misses (rev-vdW-DF2 was 26% off, mostly too low, and misses). The 14 free-energy barriers to a layer's decomposition on metals were 51% off, mostly too high, which misses, and is no better than guessing one value for all (rev-vdW-DF2 was 50% off, and misses). The worst was four times too high, in a perfect layer that left its fragments no free site, and 3 more layers gave no value. The 10 chances that a precursor reacts at a collision were 4.2 decades off, too high in 8, which misses, and is no better than guessing one value for all (rev-vdW-DF2 was 4.0 decades off, too high in 8, and misses). About half of those references are our estimates from the dose that saturates a face, whereas the calculation is for its best site. The 12 chances that H₂ or CH₄ reacts at a collision with a metal were 1.6 decades off, too high in 12, which passes (rev-vdW-DF2 was 1.0 decades off, too high in 10, and passes). The 43 full layers' densities were 27% off, which misses. On metals the outcome was right for 42 of 43 molecules that react on heating, and 18 of 27 that leave whole, which misses. Another 5 of its slowest cases hadn't ended. No rate was checked for a precursor of Mo, Ru or Hf, on a native oxide, or for any precursor on a layer.", "In r²SCAN+rVV10, 39 bound states moved by 0.02 eV on average (1% of the binding), and by 0.2 eV at most. The tops of 34 fastest reactions moved by 0.11 eV (11% of the barrier): four were lower by 0.1 to 0.5 eV, and three were higher, the worst by 0.8 and 1.2 eV. Once a slower reaction's top fell by 0.5 eV, which made it the fastest. Both searches share their potentials and their rules for sites, so they can miss the same path.", "Outside the rates, energies are electronic ones, extrapolated to no smearing, with no zero-point, thermal or entropy terms and no spin–orbit coupling. They hold for this slab and coverage, and the slab's size wasn't varied for this case.", "The face is one ideal slab, without steps, defects or impurities other than any that its description names, and it carries one such molecule in each cell.", "These are calculated steps on ideal slabs, and no forecast of whether or where a film grows, even where the methods agree. A rule that we built on such steps called 22 of 50 published cases of selective deposition rightly (44%), where always saying “no selectivity” gets 25.", "The Al₂O₃ slab isn't in its lowest form. The values here count from the slab as it was prepared, unless they say otherwise."], "doubts": ["This is one patch of 1.1 nm² of one glass, whose sites differ from each other and from other patches'."], "binding": {"value": {"quantity": "adsorption energy, which is negative where it binds. With its sign turned it's the barrier to desorption, if none lies in the way of adsorption", "eV": {"r²SCAN+rVV10": -0.7, "HSE06-D3(BJ)": -0.85, "optB88-vdW": -0.85, "rev-vdW-DF2": -0.66, "ωB97M-V": -0.75}, "agreement": "The slab's 5 methods with dispersion agree on the sign, and span 0.19 eV, or 27% of r²SCAN+rVV10's value."}, "relaxed_poses_above_the_lowest_in_r²SCAN+rVV10_eV": "0.00 (it reacted), 0.34, 0.34, 0.34, 0.40, 0.42. These are the relaxations' own energies, before any search for a lower magnetic state.", "held_by": "1 hydrogen bond between its Cl and the face's H", "shortest_distances_Å": {"its Cl to the face's H": 2.29}, "states": {"the surface alone": {"bonded_neighbours_Å": {"Al68": "O52 1.73, O69 1.74, O53 1.77, O86 1.84", "H101": "O100 0.96"}, "bader_charges_e": {"Al68": 2.57, "H101": 0.61}, "gap_eV": {"r²SCAN+rVV10": 4.59, "HSE06-D3(BJ)": 5.68}, "band_edges_from_the_vacuum_eV": {"r²SCAN+rVV10": {"highest_filled": -6.72, "lowest_empty": -2.14}, "HSE06-D3(BJ)": {"highest_filled": -7.6, "lowest_empty": -1.92}}, "dipole_e_Å": -0.24}, "the free molecule": {"bonded_neighbours_Å": {"H124": "C121 1.09", "Cl125": "Si112 2.08"}, "bader_charges_e": {"H124": 0.01, "Cl125": -0.81}, "homo_lumo_gap_eV": {"r²SCAN+rVV10": 7.09, "HSE06-D3(BJ)": 7.36}}, "the bound molecule": {"bonded_neighbours_Å": {"Al68": "O52 1.73, O69 1.73, O53 1.77, O86 1.84", "H101": "O100 0.97", "H124": "C121 1.09", "Cl125": "Si112 2.12"}, "bader_charges_e": {"Al68": 2.57, "H101": 0.63, "H124": 0.0, "Cl125": -0.8, "sum over the atoms from the gas": 0.01}, "gap_eV": {"r²SCAN+rVV10": 4.66, "HSE06-D3(BJ)": 5.74}, "dipole_e_Å": -0.23}}, "vibrations": {"method": "r²SCAN+rVV10, harmonic, with imaginary wavenumbers written as negative", "moving_atoms": "C3H9ClSi", "zero_point_energy_less_the_reactants_eV": 0.03, "wavenumbers_per_cm": [3117, 3116, 3114, 3103, 3094, 3086, 3022, 3013, 3000, 1469, 1454, 1451, 1443, 1438, 1432, 1274, 1267, 1264, 878, 870, 861, 782, 769, 712, 700, 689, 637, 443, 280, 236, 230, 221, 191, 185, 175, 161, 88, 72, 65, 41, 26, 18]}, "positions_Å": "O52 2.31 1.42 13.32; O53 4.52 3.57 12.76; Al68 3.49 2.59 13.82; O69 2.64 3.74 14.79; O86 5.07 1.91 14.49; O100 7.60 1.56 16.37; H101 6.95 1.77 17.06; Si112 3.61 2.60 18.55; C113 3.61 4.35 17.91; H114 2.60 4.65 17.65; H115 4.01 5.04 18.66; H116 4.22 4.42 17.01; C117 2.75 2.46 20.19; H118 1.69 2.67 20.07; H119 2.85 1.45 20.60; H120 3.16 3.16 20.92; C121 2.97 1.38 17.32; H122 3.01 0.36 17.69; H123 1.92 1.63 17.10; H124 3.55 1.46 16.41; Cl125 5.64 2.12 18.91"}, "reactions": [{"sort": "exchange of its Cl with the face's O–H", "equation": "O–H* + SiMe₃Cl → O–SiMe₃* + HCl", "reacting_bonds": {"where_the_path's_search_began": "at an OH bonded to one Al, with the proton of a neighbour, an OH bonded to two Al", "bonds_to_form": ["H101–Cl125", "Si112–O106"], "bonds_to_break": ["O100–H101", "Si112–Cl125"], "pairs_that_the_search_drew_together": ["H107–O100"], "bonds_free_to_break_or_stay": ["O106–H107"]}, "outcome": "Three saddles were found on the path. At the path's start a proton had already moved. Driven back in DFT, that crossed a saddle at about -0.66 eV in r²SCAN+rVV10, which isn't clearly above the rest of the path. Another proposed path has a saddle 0.27 eV lower in r²SCAN+rVV10, but was passed over, as its product was poorer or its other stages higher or not found.", "doubts": ["Some of these results are doubtful; see the notes after them."], "values": [{"quantity": "barrier, from the bound molecule to the highest saddle", "eV": {"r²SCAN+rVV10": 0.38, "HSE06-D3(BJ)": 0.45, "optB88-vdW": 0.48, "rev-vdW-DF2": 0.49, "ωB97M-V": 0.5}, "agreement": "The slab's 5 methods with dispersion span 0.12 eV, or 32% of r²SCAN+rVV10's value."}, {"quantity": "energy of the highest saddle, from the reactants apart", "eV": {"r²SCAN+rVV10": -0.32, "HSE06-D3(BJ)": -0.4, "optB88-vdW": -0.37, "rev-vdW-DF2": -0.17, "ωB97M-V": -0.25}, "agreement": "The slab's 5 methods with dispersion agree on the sign, and span 0.23 eV, or 72% of r²SCAN+rVV10's value."}, {"quantity": "largest rise to a saddle on the path itself, between the two states that give it in r²SCAN+rVV10", "definition": "The energy of saddle 2 less that of intermediate 1. It's the path's largest rise from a minimum to a later saddle.", "eV": {"r²SCAN+rVV10": 0.7, "HSE06-D3(BJ)": 0.71, "optB88-vdW": 0.68, "rev-vdW-DF2": 0.63, "ωB97M-V": 0.86}, "agreement": "The slab's 5 methods with dispersion span 0.23 eV, or 33% of r²SCAN+rVV10's value."}, {"quantity": "reaction energy with all the products on the surface, from the reactants apart", "eV": {"r²SCAN+rVV10": -0.73, "HSE06-D3(BJ)": -0.81, "optB88-vdW": -0.82, "rev-vdW-DF2": -0.6, "ωB97M-V": -0.74}, "agreement": "The slab's 5 methods with dispersion agree on the sign, and span 0.22 eV, or 30% of r²SCAN+rVV10's value."}, {"quantity": "reaction energy with the by-product in the gas, from the reactants apart", "eV": {"r²SCAN+rVV10": -0.39, "HSE06-D3(BJ)": -0.47, "optB88-vdW": -0.46, "rev-vdW-DF2": -0.3, "ωB97M-V": -0.45}, "agreement": "The slab's 5 methods with dispersion agree on the sign, and span 0.17 eV, or 44% of r²SCAN+rVV10's value."}, {"quantity": "desorption energy of the by-product, which includes the surface's relaxation afterwards, with no barrier searched for", "eV": {"r²SCAN+rVV10": 0.35, "HSE06-D3(BJ)": 0.35, "optB88-vdW": 0.36, "rev-vdW-DF2": 0.3, "ωB97M-V": 0.29}, "agreement": "The slab's 5 methods with dispersion agree on the sign, and span 0.07 eV, or 20% of r²SCAN+rVV10's value."}], "notes": ["Where two minima follow each other on the path, the saddle between them wasn't located. They can differ in conformation or in bonding."], "states": [{"state": "the path's start", "is": "a minimum", "energy_eV": -0.7, "lengths_Å": {"H101–Cl125": 2.37, "Si112–O106": 3.92, "O100–H101": 0.96, "Si112–Cl125": 2.12, "H107–O100": 3.38, "O106–H107": 0.96}, "bonded_neighbours_Å": {"O100": "H101 0.96, Al84 1.81, Al75 1.93", "H101": "O100 0.96", "O106": "H107 0.96, Al75 1.74", "H107": "O106 0.96", "Si112": "C121 1.85, C117 1.86, C113 1.86, Cl125 2.12", "Cl125": "Si112 2.12"}, "bader_charges_e": {"O100": -1.51, "H101": 0.62, "O106": -1.42, "H107": 0.56, "Si112": 2.94, "Cl125": -0.8, "sum over the atoms from the gas": 0.01}, "gap_eV": {"r²SCAN+rVV10": 4.48, "HSE06-D3(BJ)": 5.58}, "dipole_e_Å": -0.25, "other_bonds_since_the_reactants": "O69–H108 formed, and O79–H108 parted"}, {"state": "saddle 1", "is": "a saddle", "energy_eV": -0.32, "lengths_Å": {"H101–Cl125": 2.65, "Si112–O106": 1.93, "O100–H101": 0.97, "Si112–Cl125": 2.71, "H107–O100": 3.1, "O106–H107": 0.96}, "angles_deg": {"O100–H101–Cl125": 163, "Si112–Cl125–H101": 159, "Cl125–Si112–O106": 167, "H107–O106–Si112": 109}, "imaginary_wavenumber_per_cm": 110, "bonded_neighbours_Å": {"O100": "H101 0.97, Al84 1.82, Al75 1.92", "H101": "O100 0.97", "O106": "H107 0.96, Al75 1.85, Si112 1.93", "H107": "O106 0.96", "Si112": "C121 1.86, C117 1.86, C113 1.88, O106 1.93, Cl125 2.71", "Cl125": "Si112 2.71"}, "bader_charges_e": {"O100": -1.52, "H101": 0.64, "O106": -1.45, "H107": 0.59, "Si112": 2.92, "Cl125": -0.8}, "gap_eV": {"r²SCAN+rVV10": 3.45, "HSE06-D3(BJ)": 4.24}, "dipole_e_Å": -0.43, "other_bonds_since_the_reactants": "O69–H108 formed, and O79–H108 parted"}, {"state": "intermediate 1", "is": "a minimum", "energy_eV": -1.04, "lengths_Å": {"H101–Cl125": 2.3, "Si112–O106": 1.74, "O100–H101": 0.97, "Si112–Cl125": 4.68, "H107–O100": 3.42, "O106–H107": 0.97}, "bonded_neighbours_Å": {"O100": "H101 0.97, Al84 1.82, Al75 1.85", "H101": "O100 0.97", "O106": "H107 0.97, Si112 1.74, Al75 1.88", "H107": "O106 0.97", "Si112": "O106 1.74, C121 1.84, C113 1.85, C117 1.85", "Cl125": "none"}, "bader_charges_e": {"O100": -1.54, "H101": 0.64, "O106": -1.5, "H107": 0.63, "Si112": 3.02, "Cl125": -0.81}, "gap_eV": {"r²SCAN+rVV10": 4.0, "HSE06-D3(BJ)": 4.81}, "dipole_e_Å": -0.26, "other_bonds_since_the_reactants": "O69–H108 formed, and O79–H108 parted"}, {"state": "intermediate 2", "is": "a minimum", "energy_eV": -0.95, "lengths_Å": {"H101–Cl125": 2.27, "Si112–O106": 1.74, "O100–H101": 0.97, "Si112–Cl125": 5.03, "H107–O100": 2.38, "O106–H107": 0.97}, "other_bonds_since_the_reactants": "O69–H108 formed, and O79–H108 parted"}, {"state": "saddle 2", "is": "a saddle", "energy_eV": -0.34, "lengths_Å": {"H101–Cl125": 1.97, "Si112–O106": 1.7, "O100–H101": 1.01, "Si112–Cl125": 4.9, "H107–O100": 1.25, "O106–H107": 1.19}, "angles_deg": {"O100–H101–Cl125": 155, "Si112–Cl125–H101": 125, "Cl125–Si112–O106": 143, "H107–O106–Si112": 125}, "imaginary_wavenumber_per_cm": 778, "bonded_neighbours_Å": {"O100": "H101 1.01, H107 1.25, Al84 1.82, Al75 2.38", "H101": "O100 1.01", "O106": "H107 1.19, Si112 1.70, Al75 1.79", "H107": "O106 1.19, O100 1.25", "Si112": "O106 1.70, C117 1.85, C113 1.85, C121 1.86", "Cl125": "none"}, "bader_charges_e": {"O100": -1.46, "H101": 0.63, "O106": -1.6, "H107": 0.64, "Si112": 3.04, "Cl125": -0.78}, "gap_eV": {"r²SCAN+rVV10": 3.85, "HSE06-D3(BJ)": 4.65}, "dipole_e_Å": -0.55, "other_bonds_since_the_reactants": "O69–H108 formed, and Al75–O100 and O79–H108 parted"}, {"state": "intermediate 3", "is": "a minimum", "energy_eV": -0.6, "lengths_Å": {"H101–Cl125": 1.74, "Si112–O106": 1.66, "O100–H101": 1.06, "Si112–Cl125": 4.93, "H107–O100": 0.98, "O106–H107": 1.84}, "other_bonds_since_the_reactants": "O69–H108 formed, and Al75–O100 and O79–H108 parted"}, {"state": "saddle 3", "is": "a saddle", "energy_eV": -0.5, "lengths_Å": {"H101–Cl125": 1.4, "Si112–O106": 1.64, "O100–H101": 1.43, "Si112–Cl125": 4.45, "H107–O100": 0.97, "O106–H107": 2.07}, "angles_deg": {"O100–H101–Cl125": 172, "Si112–Cl125–H101": 141, "Cl125–Si112–O106": 142, "H107–O106–Si112": 120}, "imaginary_wavenumber_per_cm": 112, "bonded_neighbours_Å": {"O100": "H107 0.97, Al84 1.83, Al75 2.37", "H101": "Cl125 1.40", "O106": "Si112 1.64, Al75 1.71", "H107": "O100 0.97", "Si112": "O106 1.64, C113 1.86, C121 1.87, C117 1.87", "Cl125": "H101 1.40"}, "bader_charges_e": {"O100": -1.41, "H101": 0.47, "O106": -1.69, "H107": 0.62, "Si112": 3.06, "Cl125": -0.56}, "gap_eV": {"r²SCAN+rVV10": 4.06, "HSE06-D3(BJ)": 5.06}, "dipole_e_Å": -0.52, "other_bonds_since_the_reactants": "O69–H108 formed, and Al75–O100 and O79–H108 parted"}, {"state": "the path's end", "is": "a minimum", "energy_eV": -0.73, "lengths_Å": {"H101–Cl125": 1.31, "Si112–O106": 1.62, "O100–H101": 2.77, "Si112–Cl125": 4.32, "H107–O100": 0.96, "O106–H107": 3.18}, "bonded_neighbours_Å": {"O100": "H107 0.96, Al84 1.81, Al75 1.92", "H101": "Cl125 1.31", "O106": "Si112 1.62, Al75 1.71", "H107": "O100 0.96", "Si112": "O106 1.62, C113 1.86, C121 1.87, C117 1.88", "Cl125": "H101 1.31"}, "bader_charges_e": {"O100": -1.51, "H101": 0.37, "O106": -1.69, "H107": 0.62, "Si112": 3.07, "Cl125": -0.39}, "gap_eV": {"r²SCAN+rVV10": 4.03, "HSE06-D3(BJ)": 4.93}, "dipole_e_Å": -0.49, "other_bonds_since_the_reactants": "O69–H108 formed, and O79–H108 parted"}, {"state": "the surface after the step", "is": "a minimum", "lengths_Å": {"Si112–O106": 1.61, "H107–O100": 0.96, "O106–H107": 3.19}, "bonded_neighbours_Å": {"O100": "H107 0.96, Al84 1.82, Al75 1.94", "O106": "Si112 1.61, Al75 1.71", "H107": "O100 0.96", "Si112": "O106 1.61, C113 1.87, C117 1.87, C121 1.88"}, "bader_charges_e": {"O100": -1.48, "O106": -1.7, "H107": 0.61, "Si112": 3.07}, "gap_eV": {"r²SCAN+rVV10": 4.23, "HSE06-D3(BJ)": 5.14}, "band_edges_from_the_vacuum_eV": {"r²SCAN+rVV10": {"highest_filled": -6.45, "lowest_empty": -2.21}, "HSE06-D3(BJ)": {"highest_filled": -7.15, "lowest_empty": -2.0}}, "dipole_e_Å": -0.29, "other_bonds_since_the_reactants": "O69–H108 formed, and O79–H108 parted"}, {"state": "the leaving gas", "is": "a molecule of HCl", "lengths_Å": {"H101–Cl125": 1.28}, "bonded_neighbours_Å": {"H101": "Cl125 1.28", "Cl125": "H101 1.28"}, "bader_charges_e": {"H101": 0.29, "Cl125": -0.29}, "homo_lumo_gap_eV": {"r²SCAN+rVV10": 7.78, "HSE06-D3(BJ)": 8.29}}], "vibrations_at_its_top": {"method": "r²SCAN+rVV10, harmonic, with imaginary wavenumbers written as negative", "moving_atoms": "C3H12ClO3Si", "zero_point_energy_less_the_reactants_eV": 0.11, "wavenumbers_per_cm": [3788, 3519, 3155, 3136, 3128, 3119, 3096, 3077, 3037, 3019, 3006, 2693, 1478, 1468, 1460, 1458, 1455, 1441, 1361, 1286, 1273, 1265, 1080, 964, 934, 866, 860, 858, 816, 771, 763, 733, 717, 716, 686, 599, 582, 523, 497, 448, 442, 404, 386, 336, 300, 292, 289, 259, 253, 190, 175, 157, 136, 125, 93, 84, 76, 65, 34, -106]}, "positions_Å": {"saddle 1": "Al75 9.15 2.49 15.74; Al84 8.04 -0.05 15.71; O100 7.58 1.59 16.38; H101 6.76 1.86 16.83; O106 -0.25 2.56 17.31; H107 -0.63 3.23 17.89; Si112 1.61 2.30 17.76; C113 2.01 4.12 17.58; H114 1.28 4.65 16.96; H115 1.97 4.54 18.59; H116 3.02 4.29 17.20; C117 1.37 1.81 19.54; H118 2.33 1.79 20.05; H119 0.72 2.52 20.06; H120 0.93 0.82 19.61; C121 1.70 0.82 16.64; H122 2.30 0.07 17.15; H123 0.71 0.39 16.46; H124 2.19 1.00 15.68; Cl125 4.28 1.91 17.75", "the surface after the step": "Al75 9.23 2.52 15.78; Al84 8.09 -0.03 15.68; O100 7.59 1.61 16.29; O106 10.10 2.50 17.26; H107 6.99 1.88 16.98; Si112 11.42 2.24 18.14; C113 12.27 3.85 18.54; H114 12.55 4.37 17.62; H115 11.62 4.51 19.11; H116 13.19 3.70 19.13; C117 10.95 1.36 19.72; H118 11.81 1.21 20.38; H119 10.21 1.94 20.28; H120 10.51 0.38 19.52; C121 12.62 1.14 17.19; H122 13.35 0.66 17.85; H123 12.09 0.34 16.67; H124 13.18 1.73 16.45"}, "notes_on_the_results": {"doubts": ["By the path's start, O79–H108 parted too. The energies include that."]}}, {"sort": "a reaction in which its Si–Cl bond parts", "equation": "SiMe₃Cl → SiC₃H₉* + Cl*", "reacting_bonds": {"where_the_path's_search_began": "as in a pose that reacted while it was relaxed", "bonds_to_form": ["Si112–O109"], "bonds_to_break": ["Si112–Cl125"]}, "outcome": "One saddle was found on the path. DFT relaxed another start to a lower form of the product than the path's end, and that gives the reaction energy. No way to it was joined.", "values": [{"quantity": "barrier, from the bound molecule to the highest saddle", "eV": {"r²SCAN+rVV10": 0.72, "HSE06-D3(BJ)": 0.82, "optB88-vdW": 0.79, "rev-vdW-DF2": 0.78, "ωB97M-V": 0.75}, "agreement": "The slab's 5 methods with dispersion span 0.10 eV, or 14% of r²SCAN+rVV10's value."}, {"quantity": "energy of the highest saddle, from the reactants apart", "eV": {"r²SCAN+rVV10": 0.02, "HSE06-D3(BJ)": -0.03, "optB88-vdW": -0.06, "rev-vdW-DF2": 0.12, "ωB97M-V": 0.01}, "agreement": "The slab's 5 methods with dispersion disagree on the sign, and span 0.18 eV."}, {"quantity": "reaction energy with all the products on the surface, from the reactants apart", "eV": {"r²SCAN+rVV10": -1.31, "HSE06-D3(BJ)": -1.36, "optB88-vdW": -1.37, "rev-vdW-DF2": -1.15, "ωB97M-V": -1.32}, "agreement": "The slab's 5 methods with dispersion agree on the sign, and span 0.22 eV, or 17% of r²SCAN+rVV10's value."}], "notes": ["Where two minima follow each other on the path, the saddle between them wasn't located. They can differ in conformation or in bonding."], "states": [{"state": "the saddle", "is": "a saddle", "energy_eV": 0.02, "lengths_Å": {"Si112–O109": 2.02, "Si112–Cl125": 2.35}, "angles_deg": {"Cl125–Si112–O109": 77}, "imaginary_wavenumber_per_cm": 93, "bonded_neighbours_Å": {"O109": "H110 0.96, Al73 1.87, Si112 2.02", "Si112": "C121 1.87, C117 1.89, C113 1.90, O109 2.02, Cl125 2.35", "Cl125": "Si112 2.35"}, "bader_charges_e": {"O109": -1.44, "Si112": 2.93, "Cl125": -0.76, "sum over the atoms from the gas": 0.02}, "gap_eV": {"r²SCAN+rVV10": 3.99, "HSE06-D3(BJ)": 4.76}, "dipole_e_Å": -0.59}, {"state": "the products together on the surface", "bonded_neighbours_Å": {"O109": "H110 1.02, Si112 1.71, Al73 1.94", "Si112": "O109 1.71, C113 1.85, C117 1.85, C121 1.86", "Cl125": "none"}, "bader_charges_e": {"O109": -1.54, "Si112": 3.04, "Cl125": -0.76}, "gap_eV": {"r²SCAN+rVV10": 4.25, "HSE06-D3(BJ)": 5.35}, "dipole_e_Å": -0.26}]}, {"sort": "scission of its Si–Cl bond", "equation": "SiMe₃Cl → SiMe₃* + Cl*", "reacting_bonds": {"where_the_path's_search_began": "with the molecule's Si brought to an OH bonded to one Al, and its Cl to an Al atom bonded to four O, across the bond between those", "bonds_to_form": ["Si112–O103", "Cl125–Al84"], "bonds_to_break": ["Si112–Cl125"], "bonds_free_to_break_or_stay": ["O103–Al84"]}, "outcome": "One saddle was found on the path.", "values": [{"quantity": "barrier, from the bound molecule to the highest saddle", "eV": {"r²SCAN+rVV10": 1.06, "HSE06-D3(BJ)": 1.18, "optB88-vdW": 1.16, "rev-vdW-DF2": 1.11, "ωB97M-V": 1.1}, "agreement": "The slab's 5 methods with dispersion span 0.12 eV, or 11% of r²SCAN+rVV10's value."}, {"quantity": "energy of the highest saddle, from the reactants apart", "eV": {"r²SCAN+rVV10": 0.36, "HSE06-D3(BJ)": 0.33, "optB88-vdW": 0.3, "rev-vdW-DF2": 0.45, "ωB97M-V": 0.35}, "agreement": "The slab's 5 methods with dispersion agree on the sign, and span 0.15 eV, or 42% of r²SCAN+rVV10's value."}, {"quantity": "reaction energy with all the products on the surface, from the reactants apart", "eV": {"r²SCAN+rVV10": -0.51, "HSE06-D3(BJ)": -0.55, "optB88-vdW": -0.51, "rev-vdW-DF2": -0.33, "ωB97M-V": -0.53}, "agreement": "The slab's 5 methods with dispersion agree on the sign, and span 0.22 eV, or 43% of r²SCAN+rVV10's value."}], "states": [{"state": "the saddle", "is": "a saddle", "energy_eV": 0.36, "lengths_Å": {"Si112–O103": 2.13, "Cl125–Al84": 2.72, "Si112–Cl125": 2.33, "O103–Al84": 1.79}, "angles_deg": {"Cl125–Si112–O103": 73, "Al84–O103–Si112": 122, "Si112–Cl125–Al84": 85, "O103–Al84–Cl125": 69}, "imaginary_wavenumber_per_cm": 108, "bonded_neighbours_Å": {"Al84": "O103 1.79, O87 1.79, O77 1.80, O100 1.81, Cl125 2.72", "O103": "H104 0.97, Al84 1.79, Si112 2.13", "Si112": "C117 1.86, C113 1.89, C121 1.89, O103 2.13, Cl125 2.33", "Cl125": "Si112 2.33, Al84 2.72"}, "bader_charges_e": {"Al84": 2.59, "O103": -1.44, "Si112": 2.92, "Cl125": -0.79, "sum over the atoms from the gas": 0.0}, "gap_eV": {"r²SCAN+rVV10": 4.38, "HSE06-D3(BJ)": 5.19}, "dipole_e_Å": -0.4}, {"state": "the path's end", "is": "a minimum", "energy_eV": -0.5, "lengths_Å": {"Si112–O103": 1.77, "Cl125–Al84": 2.33, "Si112–Cl125": 3.44, "O103–Al84": 1.9}, "bonded_neighbours_Å": {"Al84": "O87 1.80, O100 1.81, O77 1.89, O103 1.90, Cl125 2.33", "O103": "H104 0.97, Si112 1.77, Al84 1.90", "Si112": "O103 1.77, C121 1.85, C117 1.85, C113 1.85", "Cl125": "Al84 2.33"}, "bader_charges_e": {"Al84": 2.58, "O103": -1.51, "Si112": 3.01, "Cl125": -0.84, "sum over the atoms from the gas": 0.02}, "gap_eV": {"r²SCAN+rVV10": 4.45, "HSE06-D3(BJ)": 5.37}, "dipole_e_Å": -0.24}]}], "rates": {"about": "Rates are by transition-state theory, from each named method's energies on r²SCAN+rVV10's structures, with a value for each temperature. The spread is the range of the methods' logarithms. rev-vdW-DF2 and optB88-vdW are close kin, so their agreement shows little. Gases are ideal, with their translation, rigid rotation, symmetry number and spin. Calculated vibrations are r²SCAN+rVV10's harmonic ones, of the whole molecule and of the surface's light atoms that it engages. A small imaginary one counts as real, and any under 50 cm⁻¹ is raised to that. Estimated vibrations come from a rule of ours, which turns a gas's rigid motions into soft vibrations and is fitted to calculated ones, so their prefactors are only typical ones. On 919 calculated states, most of them outside that fit, it misses the free energy's thermal part by 12% on average (about 13-fold in a rate at 280 °C), and by far more with bulky ligands, so it's shifted to match a like calculated state where there is one. Every site is taken to cover 0.2 nm², to match the calculated one, to ignore its neighbours and to trap each molecule that strikes it while it's empty. Desorption follows from that by detailed balance. “At once” marks a constant over kT/h, about 10¹³ s⁻¹, where this theory fails and no spread is given. A reaction's rate is how fast an unreacted site is converted for good, if that were its only reaction. A product can fall back until its by-product leaves, or until a further step uses it up, which is assumed to take a second. Only the time that a site spends unreacted is counted, so a rate can exceed that step's. The rate includes the wait for a molecule, so it can't exceed the collisions, and methods that all reach that limit may still differ on the barrier. Tunnelling, other conformers and a weakly bound molecule's free gliding are left out, so the spread isn't the whole error. These are single steps on an ideal face, and not rates of growth.", "celsius": [150, 250, 350, 450], "gas_pressure_Pa": 10, "log10_collisions_with_a_site_per_second": [4.4, 4.3, 4.3, 4.3], "the_whole_molecule": {"vibrations": "calculated", "entropy_of_adsorption_J_per_mol_K_at_250_C_and_1_bar": -159, "desorption": {"log10_prefactor_per_second_at_250_C": 16.4, "arrhenius_activation_energy_eV_at_250_C": {"r²SCAN+rVV10": 0.59, "rev-vdW-DF2": 0.55, "optB88-vdW": 0.74, "HSE06-D3(BJ)": 0.74, "ωB97M-V": 0.64}, "log10_rate_constant_per_second": {"r²SCAN+rVV10": [9.4, 10.8, 11.7, 12.3], "rev-vdW-DF2": [9.9, 11.2, 12.0, 12.6], "optB88-vdW": [7.6, 9.3, 10.5, 11.2], "HSE06-D3(BJ)": [7.6, 9.3, 10.5, 11.3], "ωB97M-V": [8.8, 10.3, 11.3, 12.0], "spread": [2.3, 1.9, 1.5, 1.4]}}, "log10_share_of_sites_taken_if_it_did_not_react": {"r²SCAN+rVV10": [-5.0, -6.4, -7.4, -8.0], "rev-vdW-DF2": [-5.5, -6.8, -7.7, -8.3], "optB88-vdW": [-3.2, -5.0, -6.1, -7.0], "HSE06-D3(BJ)": [-3.2, -5.0, -6.2, -7.0], "ωB97M-V": [-4.4, -6.0, -7.0, -7.7], "spread": [2.3, 1.8, 1.6, 1.3]}}, "reactions": [{"equation": "O–H* + SiMe₃Cl → O–SiMe₃* + HCl", "vibrations": "calculated", "over_its_transition_state_from_the_bound_molecule": {"log10_prefactor_per_second_at_250_C": 10.9, "arrhenius_activation_energy_eV_at_250_C": {"r²SCAN+rVV10": 0.42, "rev-vdW-DF2": 0.53, "optB88-vdW": 0.52, "HSE06-D3(BJ)": 0.49, "ωB97M-V": 0.54}, "log10_rate_constant_per_second": {"r²SCAN+rVV10": [5.9, 6.9, 7.5, 8.0], "rev-vdW-DF2": [4.6, 5.8, 6.6, 7.2], "optB88-vdW": [4.7, 5.9, 6.7, 7.3], "HSE06-D3(BJ)": [5.1, 6.2, 7.0, 7.5], "ωB97M-V": [4.5, 5.7, 6.6, 7.2], "spread": [1.4, 1.2, 0.9, 0.8]}}, "log10_reverse_rate_constant_per_second": {"r²SCAN+rVV10": [5.3, 6.5, 7.3, 7.9], "rev-vdW-DF2": [5.0, 6.3, 7.2, 7.8], "optB88-vdW": [4.8, 6.1, 7.0, 7.6], "HSE06-D3(BJ)": [5.3, 6.5, 7.4, 7.9], "ωB97M-V": [4.4, 5.8, 6.7, 7.4], "spread": [0.9, 0.7, 0.7, 0.5]}, "desorption_of_its_by_product": {"log10_rate_constant_per_second": {"r²SCAN+rVV10": [12.8, "at once", "at once", "at once"], "rev-vdW-DF2": ["at once", "at once", "at once", "at once"], "optB88-vdW": [12.6, "at once", "at once", "at once"], "HSE06-D3(BJ)": [12.8, "at once", "at once", "at once"], "ωB97M-V": ["at once", "at once", "at once", "at once"]}}, "log10_chance_that_a_colliding_molecule_reacts_before_it_leaves": {"r²SCAN+rVV10": [-3.5, -3.9, -4.2, -4.3], "rev-vdW-DF2": [-5.3, -5.4, -5.4, -5.4], "optB88-vdW": [-2.9, -3.4, -3.7, -3.9], "HSE06-D3(BJ)": [-2.5, -3.1, -3.5, -3.7], "ωB97M-V": [-4.3, -4.6, -4.7, -4.8], "spread": [2.8, 2.3, 1.9, 1.7]}, "log10_rate_per_site_per_second_if_it_were_the_only_reaction": {"r²SCAN+rVV10": [0.9, 0.4, 0.2, 0.0], "rev-vdW-DF2": [-0.9, -1.0, -1.1, -1.1], "optB88-vdW": [1.5, 0.9, 0.6, 0.3], "HSE06-D3(BJ)": [1.9, 1.2, 0.8, 0.5], "ωB97M-V": [0.1, -0.2, -0.4, -0.5], "spread": [2.8, 2.2, 1.9, 1.6]}}, {"equation": "SiMe₃Cl → SiC₃H₉* + Cl*", "note": "By r²SCAN+rVV10 at 450 °C its product mostly falls back, so its rate rests on the assumed further step, and would be higher if that is quicker.", "vibrations": "calculated and estimated", "over_its_transition_state_from_the_bound_molecule": {"log10_prefactor_per_second_at_250_C": 10.9, "log10_rate_constant_per_second": {"r²SCAN+rVV10": [1.9, 3.6, 4.8, 5.6], "rev-vdW-DF2": [1.2, 3.0, 4.3, 5.2], "optB88-vdW": [1.1, 2.9, 4.2, 5.1], "HSE06-D3(BJ)": [0.6, 2.6, 3.9, 4.9], "ωB97M-V": [1.4, 3.3, 4.5, 5.4], "spread": [1.3, 1.0, 0.9, 0.7]}}, "log10_rate_per_site_per_second_if_it_were_the_only_reaction": {"r²SCAN+rVV10": [-3.2, -2.8, -3.0, -4.2], "rev-vdW-DF2": [-4.4, -3.8, -4.2, -5.3], "optB88-vdW": [-2.2, -2.0, -2.5, -3.8], "HSE06-D3(BJ)": [-2.6, -2.4, -2.6, -3.9], "ωB97M-V": [-3.0, -2.7, -2.9, -4.1], "spread": [2.2, 1.8, 1.7, 1.5]}}, {"equation": "SiMe₃Cl → SiMe₃* + Cl*", "note": "By r²SCAN+rVV10 at 150 °C its product mostly falls back, so its rate rests on the assumed further step, and would be higher if that is quicker.", "vibrations": "calculated and estimated", "over_its_transition_state_from_the_bound_molecule": {"log10_prefactor_per_second_at_250_C": 10.9, "log10_rate_constant_per_second": {"r²SCAN+rVV10": [-2.2, 0.3, 2.0, 3.2], "rev-vdW-DF2": [-2.8, -0.2, 1.6, 2.9], "optB88-vdW": [-3.3, -0.6, 1.2, 2.6], "HSE06-D3(BJ)": [-3.6, -0.8, 1.1, 2.4], "ωB97M-V": [-2.6, 0.0, 1.7, 3.0], "spread": [1.4, 1.1, 0.9, 0.8]}}, "log10_rate_per_site_per_second_if_it_were_the_only_reaction": {"r²SCAN+rVV10": [-9.5, -10.4, -11.1, -11.5], "rev-vdW-DF2": [-11.6, -12.2, -12.5, -12.8], "optB88-vdW": [-9.4, -10.4, -11.1, -11.5], "HSE06-D3(BJ)": [-9.0, -10.0, -10.7, -11.2], "ωB97M-V": [-9.2, -10.2, -10.9, -11.4], "spread": [2.6, 2.2, 1.8, 1.6]}}]}, "run_times": ["placing of the adsorbate's starts, by geometry alone: 4 s on 4 vCPUs (Intel Xeon).", "relaxations with a learned potential, and not DFT, 2 runs (125 atoms): 3 to 50 s each on one shared H100.", "anneals by molecular dynamics, and relaxations with a learned potential, and not DFT, 4 runs (123 to 125 atoms): 14 to 77 s each on one shared H100.", "search for poses with the learned potential PET-MAD-S 1.6.0 and D3 (125 atoms): 1,354 s on 16 vCPUs (AMD EPYC).", "r²SCAN+rVV10 relaxation, with the learned potential PET-MAD choosing the steps, 16 runs (111 to 125 atoms): 35 to 143 s each on 16 vCPUs (AMD EPYC, Intel Xeon).", "r²SCAN+rVV10 single point, with a search for lower electronic states, 26 runs (111 to 125 atoms): 37 to 96 s each on 16 vCPUs (AMD EPYC).", "r²SCAN+rVV10 relaxation of a molecule in the DFT code, with the learned potential PET-MAD choosing the steps, 2 runs (2 to 14 atoms): 13 to 21 s each on 8 vCPUs (AMD EPYC).", "r²SCAN+rVV10 single point of a molecule in the DFT code, with a search for lower electronic states, 2 runs (2 to 14 atoms): 13 to 29 s each on 8 vCPUs (AMD EPYC).", "search for the step's paths with the learned potential PET-MAD and D3(BJ), 2 runs (125 atoms): 5,431 to 8,394 s each on 16 vCPUs (AMD EPYC).", "first guesses at the step's saddles with the learned potential PET-MAD and D3(BJ), 2 runs (125 atoms): 439 to 646 s each on 16 vCPUs (AMD EPYC).", "searches for saddles and their ends with a learned potential, and not DFT, 6 runs (125 atoms): 34 to 346 s each on one shared H100.", "turning groups about their bonds, with no energies, 2 runs: 2 s each on 4 vCPUs (Intel Xeon).", "checks of the proposed structures with the learned potential PET-MAD and D3(BJ), 2 runs (125 atoms): 130 to 255 s each on 8 vCPUs (Intel Xeon).", "r²SCAN+rVV10 search for saddles and their ends in the DFT code, with the learned potential PET-MAD choosing the steps, 4 runs (125 atoms): 380 to 3,940 s each on 16 vCPUs (AMD EPYC, Intel Xeon).", "rev-vdW-DF2 single point of a molecule in the DFT code, with a search for lower electronic states, 2 runs (2 to 14 atoms): 12 to 43 s each on 8 vCPUs (AMD EPYC, Intel Xeon).", "optB88-vdW single point of a molecule in the DFT code, with a search for lower electronic states, 2 runs (2 to 14 atoms): 12 to 30 s each on 8 vCPUs (AMD EPYC).", "HSE06-D3(BJ) single point of a molecule in the DFT code, with a search for lower electronic states, 2 runs (2 to 14 atoms): 11 to 27 s each on 8 vCPUs (AMD EPYC).", "ωB97M-V single point of a molecule in the DFT code, with a search for lower electronic states, 2 runs (2 to 14 atoms): 27 to 179 s each on 8 vCPUs (AMD EPYC, Intel Xeon).", "rev-vdW-DF2 single point, with a search for lower electronic states, 3 runs (111 to 125 atoms): 30 to 46 s each on 16 vCPUs (AMD EPYC).", "optB88-vdW single point, with a search for lower electronic states, 3 runs (111 to 125 atoms): 39 to 85 s each on 16 vCPUs (AMD EPYC, Intel Xeon).", "HSE06-D3(BJ) single point, with a search for lower electronic states, 2 runs (111 to 125 atoms): 14 to 20 s each on one H200.", "ωB97M-V single point, with a search for lower electronic states (111 atoms): 23 s on one H200.", "rev-vdW-DF2 single points on 7 structures in the DFT code, with a search for lower electronic states (125 atoms): 357 s on 16 vCPUs (AMD EPYC).", "optB88-vdW single points on 7 structures in the DFT code, with a search for lower electronic states (125 atoms): 369 s on 16 vCPUs (AMD EPYC).", "HSE06-D3(BJ) single points on 7 structures in the DFT code, with a search for lower electronic states (125 atoms): 79 s on one H200.", "ωB97M-V single points on 7 structures in the DFT code, with a search for lower electronic states (125 atoms): 194 s on one H200.", "rev-vdW-DF2 single points on 3 structures in the DFT code, with a search for lower electronic states, 2 runs (125 atoms): 142 to 150 s each on 16 vCPUs (AMD EPYC).", "optB88-vdW single points on 3 structures in the DFT code, with a search for lower electronic states, 2 runs (125 atoms): 168 to 171 s each on 16 vCPUs (AMD EPYC).", "HSE06-D3(BJ) single points on 3 structures in the DFT code, with a search for lower electronic states (125 atoms): 44 s on one H100.", "ωB97M-V single points on 3 structures in the DFT code, with a search for lower electronic states (125 atoms): 87 s on one H200.", "HSE06-D3(BJ) single points on 3 structures in the DFT code, with a search for lower electronic states (125 atoms): 54 s on one H200.", "ωB97M-V single points on 3 structures in the DFT code, with a search for lower electronic states (125 atoms): 83 s on one H100.", "r²SCAN+rVV10 force constants by finite differences in the DFT code, 13 runs (111 to 125 atoms): 82 to 1,264 s each on 16 vCPUs (AMD EPYC, Intel Xeon).", "r²SCAN+rVV10 force constants by finite differences in the DFT code, 2 runs (2 to 14 atoms): 42 to 644 s each on 8 vCPUs (AMD EPYC).", "ωB97M-V single point, with a search for lower electronic states (125 atoms): 26 s on one H100.", "HSE06-D3(BJ) single point, with a search for lower electronic states (125 atoms): 130 s on 16 vCPUs (AMD EPYC).", "ωB97M-V single point, with a search for lower electronic states (125 atoms): 439 s on 16 vCPUs (AMD EPYC)."]}